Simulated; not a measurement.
{"formula": "SnSb2Te3", "space_group": "P-3m1", "property": "optical response and colour of a metal", "method": {"name": "r²SCAN+rVV10", "program": "dft", "known_error": "In our tests on 21 metals, its reflectance near 633 nm missed the measured one by 4 percentage points in the median, but by 19 to 28 in copper, TiN and AuAl₂, and in an earlier test by 38 in VN."}, "notes": ["The spectrum is that of independent particles, without local fields or spin–orbit coupling. The free electrons' damping isn't calculated, but taken as 0.1 eV. The transitions between bands are smeared by 0.1 eV, and their lifetimes, which would smooth peaks and dips, are left out.", "A reflectance is a flat surface's at normal incidence, and the colour is that of its mirror reflection in daylight. They and ε are means over polarisations. The film is free-standing and has that mean ε, and the sunlight is AM1.5G. The sphere is far smaller than the wavelength, and a value for a range is a mean over photon energy.", "Local fields would change ε most for light polarised perpendicular to its layers.", "The lowest plasmon is taken as the first energy at which ε₁ rises through zero with an ε₂ under 2, or under 5 if that zero is sharp. The strongest peak of energy loss can lie far higher. Over 8 eV ε₁ often grazes zero, so the plasmon can be many eV wide, and another zero could have counted. Its energy hasn't been tested against measurement."], "structure": {"cell": {"a": 4.248, "c": 24.48}, "sites": [["Sn", "2d", "1/3", "2/3", 0.2062], ["Sb", "2c", 0, 0, 0.3691], ["Sb", "2d", "1/3", "2/3", 0.9683], ["Te", "2c", 0, 0, 0.1368], ["Te", "2d", "1/3", "2/3", 0.4402], ["Te", "2d", "1/3", "2/3", 0.711]], "relaxed_in": "r²SCAN+rVV10", "starting_structure": "a calculated one, made by putting other elements into a structure from the Materials Project or the Crystallography Open Database and relaxing it with the learned potential PET-OMat"}, "values": {"unscreened_plasma_energy_of_free_electrons_eV": 2.88, "least_unscreened_plasma_energy_over_polarisations_eV": 2.47, "polarisation_of_plasmon_and_onset": "across c", "lowest_plasmon_eV": 16.05, "interband_onset_eV": null, "reflectance_percent": {"450 nm": 68, "550 nm": 63, "633 nm": 62, "650 nm": 62}, "permittivity_at_633_nm": {"ε1": 9.3, "ε2": 42}, "interband_ε2": {"0.5 eV": 45, "0.75 eV": 11, "1 eV": 10, "1.25 eV": 15, "1.5 eV": 30, "2 eV": 41, "3 eV": 19, "5 eV": 4.2}, "colour_CIELAB": {"L*": 84, "a*": 0, "b*": -3, "C*": 3}, "sunlight_absorbed_by_an_opaque_piece_percent": 40, "daylight_through_a_10_nm_film_percent": 10, "width_of_hyperbolic_range_eV": 0.0, "absorption_of_a_small_sphere_in_water_um2_per_um3": {"400 to 700 nm": 8.3, "700 to 1350 nm": 2.6}, "mean_interband_ε2_from_800_to_2500_nm": 18}, "ground_state": {"method": "r²SCAN+rVV10", "program": "dft", "energy_above_hull_meV_per_atom": 23, "magnetic_order": "none"}, "notes_on_the_results": {"notes": ["The free electrons' plasma energy is 2.88 eV (3.1 across c and 2.5 along c). The plasmon is given for light polarised across c, where the crystal conducts best. That polarisation's ε₁ first rises through zero at 0.87 eV, but with an ε₂ of 9.8 that is too damped to count as a plasmon. The lowest zero that is sharp, or has little loss, is the plasmon at 16.05 eV.", "Up to 8 eV, the mean ε₂ of the transitions between bands has local peaks of 41 at 1.9 eV and 5.8 at 7.1 eV. For light polarised across c, the ε₂ of the transitions between bands is already over 1 at 0.3 eV, the lowest energy that is looked at, so no onset is given. A clear window, in which it stays under 1 just above the plasmon, is looked for only where the plasmon lies under 5 eV.", "At 633 nm, depending on the polarisation, it reflects 61% across c and 65% along c, a contrast of 4 points.", "Between 0.5 and 5 eV, a small sphere of it in water absorbs with its most prominent peak at 0.85 eV, where its cross-section for each volume is 6.8 μm² per μm³ and ε is −2.3 + 10i for the polarisation that absorbs most. By 5 eV that cross-section has risen further, to 121. The sphere's plasmon needs ε₁ near −3.5 and a small ε₂.", "From 0.72 eV to 0.86 eV, ε₁ is negative for one polarisation and positive for another, and that is the widest of several such stretches. But to count as hyperbolic it has to be larger in size than ε₂ in both, and no such range is 0.05 eV wide. Within that stretch it comes nearest at 0.79 eV, where ε is −10 + 13i across c and 7.2 + 8.6i along c."]}, "run_times": {"this_property": ["r²SCAN+rVV10 single point with independent-particle optics (12 atoms, 200 k-points, 196 bands, k·p interpolation between the k-points): 60 s on 16 vCPUs (AMD EPYC)."]}}